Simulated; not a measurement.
{"material": "amorphous Pr₀.₆Ti₀.₄O₁.₀₃N₀.₄₄ on GaN", "family": "amorphous insulators on GaN and silicon carbide", "design": {"channel": "GaN", "host": "Pr", "guest": "Ti", "share": 0.4, "nitrogen": 0.3}, "what": "one periodic stack of amorphous Pr₀.₆Ti₀.₄O₁.₀₃N₀.₄₄ and GaN(0001), with two interfaces", "formula": "Ga120Pr25Ti17H18N141O49", "method": "Quenched from the melt with the learned potential PET-MAD, and partly relaxed in r²SCAN (our DFT code) with the channel's inner planes held. The barriers use this stack's line-up, HSE06 edges for the channel, and dielectric-dependent PBE0 edges for the vibrating glass. The channel is two mirrored halves, whose backs are capped with hydrogen and face each other across a gap.", "check_against_measurements": {"summary": "Barriers for holes were compared with 18 photoemission values from three groups, mostly of simple oxides on GaN. A change of insulator within one group's values was 0.63 eV off, against 1.03 eV for predicting no change, but among the metal oxides alone it was hardly better than predicting no change. Barriers for electrons failed the same check (1.6 eV off, no better than no change), and oxynitrides, the interface's own dipole and the other properties are unchecked.", "properties": {"barrier for holes": {"bar": "missed, with an error in a change of 0.63 eV, where 0.5 was allowed and predicting no change gives 1.03", "least_change_taken_as_resolved": "0.65 eV"}}, "failed": {"barrier for electrons": "an error in a change of 1.63 eV, against a bar of 0.50 and 1.60 for predicting no change"}}, "known_limit": "Against 12 measured cases on GaN and SiC, ten of this method's conduction edges were within about 0.8 eV, as often high as low. MgO's was about 3 eV too low, and that of an oxide of Al and Ti 1.5 eV too high. So a change in the barrier for electrons between insulators was no better than predicting none. Where our DFT code holds a lanthanide's 4f shell in the core, it uses pslibrary's PAW files with an added f projector. That projector was set by agreement with VASP, so a repeat in VASP isn't wholly independent.", "caveats": ["The learned potential treated Pr as La. DFT has Pr with its 4f shell in the core, so the edges leave out any 4f levels.", "By our own rule, a cell is partly crystallised if its cations' strongest Bragg peak is over half a perfect crystal's. Glassy ones have 0.15 to 0.4 of it, and some lie between.", "The hybrid's gaps of these glasses can miss those of real films by about 2 eV either way. Silica's is 9.9 eV against a measured 8.9 (Afanas'ev and Stesmans, 2000), and MgO's barriers on GaN are 2.3 eV for holes and 0.1 for electrons, against a measured 1.2 and 2.8 (Supardan and colleagues, 2019)."], "quench_ps": 13.8, "partly_crystallised": false, "strongest_bragg_peak_of_the_cations": 0.317, "barriers_ev": {"electrons": 1.116, "holes": -0.385}, "r2scan_gap_at_one_k_point_ev": 1.025, "largest_force_left_ev_angstrom": 0.748, "structure_from_learned_potential": {"lattice_angstrom": [[9.567, 5.524, 0.0], [-9.567, 5.524, 0.0], [0.0, 0.0, 47.578]], "sites_fractional": [["Ga", 0.9984, 0.4971, 0.5927], ["Ga", 0.1781, 0.8353, 0.5905], ["Ga", 0.9918, 0.9966, 0.5915], ["Ga", 0.1629, 0.3294, 0.5884], ["Ga", 0.328, 0.6616, 0.5774], ["Ga", 0.3323, 0.1678, 0.5904], ["Ga", 0.4997, 0.5081, 0.5937], ["Ga", 0.6504, 0.8421, 0.5915], ["Ga", 0.5111, 0.9865, 0.5884], ["Ga", 0.6589, 0.3254, 0.5902], ["Ga", 0.8275, 0.6639, 0.5903], ["Ga", 0.8329, 0.1701, 0.5893], ["N", 0.1599, 0.6624, 0.5758], ["N", 0.3436, 0.0031, 0.5773], ["N", 0.1618, 0.1607, 0.5769], ["N", 0.3322, 0.4952, 0.5757], ["N", 0.4931, 0.8239, 0.5704], ["N", 0.498, 0.3398, 0.578], ["N", 0.6646, 0.6751, 0.5788], ["N", 0.8273, 0.9978, 0.5766], ["N", 0.6644, 0.1645, 0.5755], ["N", 0.8301, 0.4966, 0.5776], ["N", 0.0029, 0.831, 0.5787], ["N", 0.0011, 0.337, 0.5754], ["Ga", 0.1618, 0.6659, 0.5339], ["Ga", 0.3354, 0.0009, 0.5357], ["Ga", 0.1656, 0.1648, 0.5355], ["Ga", 0.334, 0.4959, 0.5339], ["Ga", 0.5023, 0.8351, 0.5313], ["Ga", 0.5002, 0.3346, 0.5361], ["Ga", 0.6659, 0.6682, 0.5364], ["Ga", 0.8327, 0.9996, 0.5356], ["Ga", 0.6669, 0.1671, 0.5349], ["Ga", 0.8329, 0.4992, 0.536], ["Ga", 0.0001, 0.8333, 0.5362], ["Ga", 0.9997, 0.3341, 0.535], ["N", 0.0, 0.5, 0.5217], ["N", 0.1667, 0.8333, 0.5217], ["N", 0.0, 0.0, 0.5217], ["N", 0.1667, 0.3333, 0.5217], ["N", 0.3333, 0.6667, 0.5217], ["N", 0.3333, 0.1667, 0.5217], ["N", 0.5, 0.5, 0.5217], ["N", 0.6667, 0.8333, 0.5217], ["N", 0.5, 0.0, 0.5217], ["N", 0.6667, 0.3333, 0.5217], ["N", 0.8333, 0.6667, 0.5217], ["N", 0.8333, 0.1667, 0.5217], ["Ga", 0.0, 0.5, 0.4805], ["Ga", 0.1667, 0.8333, 0.4805], ["Ga", 0.0, 0.0, 0.4805], ["Ga", 0.1667, 0.3333, 0.4805], ["Ga", 0.3333, 0.6667, 0.4805], ["Ga", 0.3333, 0.1667, 0.4805], ["Ga", 0.5, 0.5, 0.4805], ["Ga", 0.6667, 0.8333, 0.4805], ["Ga", 0.5, 0.0, 0.4805], ["Ga", 0.6667, 0.3333, 0.4805], ["Ga", 0.8333, 0.6667, 0.4805], ["Ga", 0.8333, 0.1667, 0.4805], ["N", 0.1667, 0.6667, 0.4671], ["N", 0.3333, 1.0, 0.4671], ["N", 0.1667, 0.1667, 0.4671], ["N", 0.3333, 0.5, 0.4671], ["N", 0.5, 0.8333, 0.4671], ["N", 0.5, 0.3333, 0.4671], ["N", 0.6667, 0.6667, 0.4671], ["N", 0.8333, 1.0, 0.4671], ["N", 0.6667, 0.1667, 0.4671], ["N", 0.8333, 0.5, 0.4671], ["N", 0.0, 0.8333, 0.4671], ["N", 1.0, 0.3333, 0.4671], ["Ga", 0.1667, 0.6667, 0.426], ["Ga", 0.3333, 1.0, 0.426], ["Ga", 0.1667, 0.1667, 0.426], ["Ga", 0.3333, 0.5, 0.426], ["Ga", 0.5, 0.8333, 0.426], ["Ga", 0.5, 0.3333, 0.426], ["Ga", 0.6667, 0.6667, 0.426], ["Ga", 0.8333, 1.0, 0.426], ["Ga", 0.6667, 0.1667, 0.426], ["Ga", 0.8333, 0.5, 0.426], ["Ga", 0.0, 0.8333, 0.426], ["Ga", 1.0, 0.3333, 0.426], ["N", 0.0, 0.5, 0.4125], ["N", 0.1667, 0.8333, 0.4125], ["N", 0.0, 0.0, 0.4125], ["N", 0.1667, 0.3333, 0.4125], ["N", 0.3333, 0.6667, 0.4125], ["N", 0.3333, 0.1667, 0.4125], ["N", 0.5, 0.5, 0.4125], ["N", 0.6667, 0.8333, 0.4125], ["N", 0.5, 0.0, 0.4125], ["N", 0.6667, 0.3333, 0.4125], ["N", 0.8333, 0.6667, 0.4125], ["N", 0.8333, 0.1667, 0.4125], ["Ga", 0.0, 0.5, 0.3714], ["Ga", 0.1667, 0.8333, 0.3714], ["Ga", 0.0, 0.0, 0.3714], ["Ga", 0.1667, 0.3333, 0.3714], ["Ga", 0.3333, 0.6667, 0.3714], ["Ga", 0.3333, 0.1667, 0.3714], ["Ga", 0.5, 0.5, 0.3714], ["Ga", 0.6667, 0.8333, 0.3714], ["Ga", 0.5, 0.0, 0.3714], ["Ga", 0.6667, 0.3333, 0.3714], ["Ga", 0.8333, 0.6667, 0.3714], ["Ga", 0.8333, 0.1667, 0.3714], ["N", 0.1667, 0.6667, 0.3579], ["N", 0.3333, 1.0, 0.3579], ["N", 0.1667, 0.1667, 0.3579], ["N", 0.3333, 0.5, 0.3579], ["N", 0.5, 0.8333, 0.3579], ["N", 0.5, 0.3333, 0.3579], ["N", 0.6667, 0.6667, 0.3579], ["N", 0.8333, 1.0, 0.3579], ["N", 0.6667, 0.1667, 0.3579], ["N", 0.8333, 0.5, 0.3579], ["N", 0.0, 0.8333, 0.3579], ["N", 1.0, 0.3333, 0.3579], ["H", 0.3333, 1.0, 0.3365], ["H", 0.1667, 0.1667, 0.3365], ["H", 0.3333, 0.5, 0.3365], ["H", 0.5, 0.8333, 0.3365], ["H", 0.6667, 0.6667, 0.3365], ["H", 0.6667, 0.1667, 0.3365], ["H", 0.8333, 0.5, 0.3365], ["H", 0.0, 0.8333, 0.3365], ["H", 1.0, 0.3333, 0.3365], ["Ga", 0.0019, 0.5027, 0.9983], ["Ga", 0.1765, 0.8445, 0.9972], ["Ga", 0.9945, 0.9986, 0.9985], ["Ga", 0.1712, 0.34, 0.0012], ["Ga", 0.3298, 0.6647, 0.008], ["Ga", 0.3319, 0.1705, 0.9977], ["Ga", 0.5037, 0.507, 0.9999], ["Ga", 0.6682, 0.8378, 0.0088], ["Ga", 0.5133, 0.0032, 0.0008], ["Ga", 0.6627, 0.3302, 0.9972], ["Ga", 0.8352, 0.6686, 0.0009], ["Ga", 0.8426, 0.1845, 0.0005], ["N", 0.1677, 0.6734, 0.0135], ["N", 0.3433, 0.0075, 0.0119], ["N", 0.1631, 0.1664, 0.0123], ["N", 0.3403, 0.5039, 0.0153], ["N", 0.4981, 0.8308, 0.0156], ["N", 0.4992, 0.3379, 0.012], ["N", 0.6706, 0.6709, 0.0142], ["N", 0.833, 0.0077, 0.0138], ["N", 0.6717, 0.1728, 0.0142], ["N", 0.8305, 0.4985, 0.0124], ["N", 0.0033, 0.8362, 0.0128], ["N", 0.0092, 0.3452, 0.0153], ["Ga", 0.1637, 0.6672, 0.055], ["Ga", 0.3341, 0.001, 0.0537], ["Ga", 0.1666, 0.1663, 0.0539], ["Ga", 0.3341, 0.4986, 0.0562], ["Ga", 0.4992, 0.8344, 0.0571], ["Ga", 0.5002, 0.3329, 0.0537], ["Ga", 0.6673, 0.6648, 0.0559], ["Ga", 0.8365, 0.004, 0.0555], ["Ga", 0.6679, 0.1685, 0.0547], ["Ga", 0.8326, 0.4984, 0.0538], ["Ga", 0.001, 0.834, 0.0541], ["Ga", 0.0014, 0.3355, 0.0552], ["N", 0.0, 0.5, 0.068], ["N", 0.1667, 0.8333, 0.068], ["N", 0.0, 0.0, 0.068], ["N", 0.1667, 0.3333, 0.068], ["N", 0.3333, 0.6667, 0.068], ["N", 0.3333, 0.1667, 0.068], ["N", 0.5, 0.5, 0.068], ["N", 0.6667, 0.8333, 0.068], ["N", 0.5, 0.0, 0.068], ["N", 0.6667, 0.3333, 0.068], ["N", 0.8333, 0.6667, 0.068], ["N", 0.8333, 0.1667, 0.068], ["Ga", 0.0, 0.5, 0.1092], ["Ga", 0.1667, 0.8333, 0.1092], ["Ga", 0.0, 0.0, 0.1092], ["Ga", 0.1667, 0.3333, 0.1092], ["Ga", 0.3333, 0.6667, 0.1092], ["Ga", 0.3333, 0.1667, 0.1092], ["Ga", 0.5, 0.5, 0.1092], ["Ga", 0.6667, 0.8333, 0.1092], ["Ga", 0.5, 0.0, 0.1092], ["Ga", 0.6667, 0.3333, 0.1092], ["Ga", 0.8333, 0.6667, 0.1092], ["Ga", 0.8333, 0.1667, 0.1092], ["N", 0.1667, 0.6667, 0.1226], ["N", 0.3333, 1.0, 0.1226], ["N", 0.1667, 0.1667, 0.1226], ["N", 0.3333, 0.5, 0.1226], ["N", 0.5, 0.8333, 0.1226], ["N", 0.5, 0.3333, 0.1226], ["N", 0.6667, 0.6667, 0.1226], ["N", 0.8333, 1.0, 0.1226], ["N", 0.6667, 0.1667, 0.1226], ["N", 0.8333, 0.5, 0.1226], ["N", 0.0, 0.8333, 0.1226], ["N", 1.0, 0.3333, 0.1226], ["Ga", 0.1667, 0.6667, 0.1638], ["Ga", 0.3333, 1.0, 0.1638], ["Ga", 0.1667, 0.1667, 0.1638], ["Ga", 0.3333, 0.5, 0.1638], ["Ga", 0.5, 0.8333, 0.1638], ["Ga", 0.5, 0.3333, 0.1638], ["Ga", 0.6667, 0.6667, 0.1638], ["Ga", 0.8333, 1.0, 0.1638], ["Ga", 0.6667, 0.1667, 0.1638], ["Ga", 0.8333, 0.5, 0.1638], ["Ga", 0.0, 0.8333, 0.1638], ["Ga", 1.0, 0.3333, 0.1638], ["N", 0.0, 0.5, 0.1772], ["N", 0.1667, 0.8333, 0.1772], ["N", 0.0, 0.0, 0.1772], ["N", 0.1667, 0.3333, 0.1772], ["N", 0.3333, 0.6667, 0.1772], ["N", 0.3333, 0.1667, 0.1772], ["N", 0.5, 0.5, 0.1772], ["N", 0.6667, 0.8333, 0.1772], ["N", 0.5, 0.0, 0.1772], ["N", 0.6667, 0.3333, 0.1772], ["N", 0.8333, 0.6667, 0.1772], ["N", 0.8333, 0.1667, 0.1772], ["Ga", 0.0, 0.5, 0.2184], ["Ga", 0.1667, 0.8333, 0.2184], ["Ga", 0.0, 0.0, 0.2184], ["Ga", 0.1667, 0.3333, 0.2184], ["Ga", 0.3333, 0.6667, 0.2184], ["Ga", 0.3333, 0.1667, 0.2184], ["Ga", 0.5, 0.5, 0.2184], ["Ga", 0.6667, 0.8333, 0.2184], ["Ga", 0.5, 0.0, 0.2184], ["Ga", 0.6667, 0.3333, 0.2184], ["Ga", 0.8333, 0.6667, 0.2184], ["Ga", 0.8333, 0.1667, 0.2184], ["N", 0.1667, 0.6667, 0.2318], ["N", 0.3333, 1.0, 0.2318], ["N", 0.1667, 0.1667, 0.2318], ["N", 0.3333, 0.5, 0.2318], ["N", 0.5, 0.8333, 0.2318], ["N", 0.5, 0.3333, 0.2318], ["N", 0.6667, 0.6667, 0.2318], ["N", 0.8333, 1.0, 0.2318], ["N", 0.6667, 0.1667, 0.2318], ["N", 0.8333, 0.5, 0.2318], ["N", 0.0, 0.8333, 0.2318], ["N", 1.0, 0.3333, 0.2318], ["H", 0.3333, 1.0, 0.2532], ["H", 0.1667, 0.1667, 0.2532], ["H", 0.3333, 0.5, 0.2532], ["H", 0.5, 0.8333, 0.2532], ["H", 0.6667, 0.6667, 0.2532], ["H", 0.6667, 0.1667, 0.2532], ["H", 0.8333, 0.5, 0.2532], ["H", 0.0, 0.8333, 0.2532], ["H", 1.0, 0.3333, 0.2532], ["O", 0.5246, 0.5558, 0.9615], ["O", 0.0188, 0.4096, 0.9082], ["Pr", 0.6139, 0.6812, 0.7618], ["Ti", 0.5124, 0.8946, 0.7009], ["Pr", 0.6303, 0.5936, 0.6716], ["N", 0.6277, 0.465, 0.7461], ["O", 0.5299, 0.5146, 0.7975], ["Ti", 0.6592, 0.2238, 0.8188], ["Ti", 0.0336, 0.8355, 0.8533], ["O", 0.0432, 0.0702, 0.7787], ["O", 0.8104, 0.6334, 0.63], ["O", 0.4841, 0.1376, 0.8358], ["Pr", 0.1083, 0.0084, 0.9274], ["Pr", 0.4506, 0.0539, 0.9346], ["O", 0.03, 0.5908, 0.7832], ["Ti", 0.6353, 0.9947, 0.7632], ["N", 0.3752, 0.2383, 0.7667], ["Pr", 0.7865, 0.3859, 0.9231], ["O", 0.3296, 0.1609, 0.6292], ["Pr", 0.3573, 0.3517, 0.9266], ["O", 0.6484, 0.7768, 0.9167], ["O", 0.0344, 0.6679, 0.8593], ["O", 0.4065, 0.8532, 0.9047], ["O", 0.6536, 0.3138, 0.6296], ["O", 0.9172, 0.1502, 0.8686], ["Ti", 0.1949, 0.2419, 0.7781], ["O", 0.8235, 0.6611, 0.9604], ["O", 0.4877, 0.5495, 0.6315], ["N", 0.6872, 0.1365, 0.9096], ["N", 0.916, 0.8318, 0.8268], ["O", 0.231, 0.2643, 0.8154], ["Pr", 0.2986, 0.1515, 0.8558], ["N", 0.9996, 0.2254, 0.6784], ["O", 0.2161, 0.4051, 0.9645], ["N", 0.0012, 0.4989, 0.6342], ["N", 0.1231, 0.4584, 0.8572], ["Pr", 0.4122, 0.9011, 0.8218], ["O", 0.3507, 0.153, 0.9042], ["O", 0.1454, 0.7154, 0.7209], ["Pr", 0.8897, 0.3281, 0.77], ["O", 0.5295, 0.8394, 0.7394], ["O", 0.1721, 0.347, 0.6272], ["N", 0.5641, 0.9142, 0.6226], ["O", 0.4122, 0.6581, 0.8735], ["O", 0.2019, 0.9203, 0.8341], ["O", 0.2737, 0.4926, 0.6787], ["Pr", 0.7817, 0.9994, 0.6557], ["O", 0.9641, 0.972, 0.6301], ["Ti", 0.8166, 0.4697, 0.6427], ["Ti", 0.0098, 0.6839, 0.9492], ["O", 0.8786, 0.3957, 0.7263], ["N", 0.011, 0.5214, 0.9587], ["Ti", 0.3953, 0.0626, 0.7617], ["N", 0.8884, 0.2264, 0.9625], ["Ti", 0.5649, 0.3858, 0.7808], ["N", 0.4324, 0.0193, 0.7252], ["O", 0.6319, 0.2926, 0.9593], ["O", 0.5648, 0.9763, 0.9653], ["O", 0.8227, 0.2026, 0.8128], ["O", 0.1274, 0.3688, 0.7698], ["Pr", 0.849, 0.0039, 0.8236], ["O", 0.1554, 0.9576, 0.7377], ["O", 0.6253, 0.0622, 0.6838], ["Pr", 0.9708, 1.0, 0.7259], ["O", 0.5634, 0.7829, 0.681], ["N", 0.6282, 0.9504, 0.8589], ["Pr", 0.897, 0.6336, 0.7231], ["Pr", 0.3348, 0.4997, 0.8344], ["Ti", 0.5363, 0.8203, 0.8884], ["Pr", 0.65, 0.2831, 0.7059], ["Pr", 0.4277, 0.0327, 0.6467], ["O", 0.6507, 0.8947, 0.7919], ["N", 0.5749, 0.1128, 0.7805], ["Pr", 0.3439, 0.6589, 0.6478], ["O", 0.2257, 0.9988, 0.6797], ["N", 0.094, 0.2274, 0.9208], ["Pr", 0.1161, 0.3987, 0.7127], ["O", 0.9858, 0.6693, 0.9126], ["O", 0.0786, 0.977, 0.8786], ["Ti", 0.6696, 0.6385, 0.9367], ["O", 0.9405, 0.967, 0.9614], ["O", 0.2263, 0.8375, 0.6281], ["N", 0.7204, 0.389, 0.802], ["N", 0.2956, 0.8925, 0.7798], ["Pr", 0.2576, 0.2569, 0.6647], ["O", 0.3148, 0.1706, 0.9593], ["O", 0.2014, 0.2463, 0.7246], ["Ti", 0.4047, 0.3651, 0.7298], ["Pr", 0.0542, 0.8452, 0.786], ["Ti", 0.7387, 0.1368, 0.8732], ["Pr", 0.2504, 0.6652, 0.7635], ["Ti", 0.2469, 0.9112, 0.7114], ["O", 0.7521, 0.2977, 0.8574], ["Pr", 0.7694, 0.0171, 0.9402], ["O", 0.3346, 0.6735, 0.8074], ["O", 0.8046, 0.0947, 0.7475], ["O", 0.268, 0.3352, 0.8759], ["Ti", 0.0073, 0.3233, 0.6446], ["Ti", 0.0808, 0.304, 0.8827], ["O", 0.3975, 0.5247, 0.7377], ["Pr", 0.1767, 0.6404, 0.8915], ["O", 0.6271, 0.4969, 0.9149], ["N", 0.8538, 0.1887, 0.628], ["N", 0.471, 0.355, 0.6943], ["N", 0.7853, 0.4897, 0.6793], ["Pr", 0.9551, 0.4856, 0.831], ["N", 0.8742, 0.8036, 0.6923], ["O", 0.8605, 0.7867, 0.7552], ["Pr", 0.0214, 0.8276, 0.653], ["N", 0.1742, 0.8527, 0.9574], ["O", 0.3511, 0.8344, 0.6812], ["Ti", 0.0511, 0.3445, 0.9439]]}, "structure_after_r2scan": {"lattice_angstrom": [[9.567, 5.524, 0.0], [-9.567, 5.524, 0.0], [0.0, 0.0, 47.578]], "sites_fractional": [["Ga", 0.9996, 0.4938, 0.593], ["Ga", 0.1799, 0.8336, 0.5913], ["Ga", 0.992, 0.994, 0.5917], ["Ga", 0.1633, 0.3251, 0.589], ["Ga", 0.3301, 0.6619, 0.5793], ["Ga", 0.3329, 0.1648, 0.5914], ["Ga", 0.5015, 0.5082, 0.5944], ["Ga", 0.6521, 0.8412, 0.5921], ["Ga", 0.5118, 0.9857, 0.5895], ["Ga", 0.6603, 0.324, 0.5904], ["Ga", 0.8289, 0.6608, 0.5909], ["Ga", 0.8352, 0.1688, 0.5906], ["N", 0.1615, 0.6612, 0.5761], ["N", 0.3444, 0.0012, 0.5774], ["N", 0.163, 0.1574, 0.5769], ["N", 0.3329, 0.4943, 0.5764], ["N", 0.4947, 0.8234, 0.5709], ["N", 0.4983, 0.3381, 0.5785], ["N", 0.6668, 0.6738, 0.579], ["N", 0.8284, 0.9968, 0.5768], ["N", 0.6662, 0.1628, 0.5759], ["N", 0.8309, 0.4946, 0.5774], ["N", 0.0037, 0.8286, 0.5789], ["N", 0.0027, 0.3345, 0.5756], ["Ga", 0.1625, 0.6658, 0.5345], ["Ga", 0.3357, 0.0008, 0.5362], ["Ga", 0.1657, 0.1643, 0.5358], ["Ga", 0.3338, 0.4962, 0.5346], ["Ga", 0.502, 0.8348, 0.5319], ["Ga", 0.4999, 0.3344, 0.5366], ["Ga", 0.6664, 0.6684, 0.5369], ["Ga", 0.8326, 0.9997, 0.536], ["Ga", 0.6672, 0.1667, 0.5354], ["Ga", 0.833, 0.499, 0.5362], ["Ga", 0.0003, 0.8329, 0.5367], ["Ga", 0.9998, 0.3337, 0.5354], ["N", 0.0, 0.5, 0.5217], ["N", 0.1667, 0.8333, 0.5217], ["N", 0.0, 0.0, 0.5217], ["N", 0.1667, 0.3333, 0.5217], ["N", 0.3333, 0.6667, 0.5217], ["N", 0.3333, 0.1667, 0.5217], ["N", 0.5, 0.5, 0.5217], ["N", 0.6667, 0.8333, 0.5217], ["N", 0.5, 0.0, 0.5217], ["N", 0.6667, 0.3333, 0.5217], ["N", 0.8333, 0.6667, 0.5217], ["N", 0.8333, 0.1667, 0.5217], ["Ga", 0.0, 0.5, 0.4805], ["Ga", 0.1667, 0.8333, 0.4805], ["Ga", 0.0, 0.0, 0.4805], ["Ga", 0.1667, 0.3333, 0.4805], ["Ga", 0.3333, 0.6667, 0.4805], ["Ga", 0.3333, 0.1667, 0.4805], ["Ga", 0.5, 0.5, 0.4805], ["Ga", 0.6667, 0.8333, 0.4805], ["Ga", 0.5, 0.0, 0.4805], ["Ga", 0.6667, 0.3333, 0.4805], ["Ga", 0.8333, 0.6667, 0.4805], ["Ga", 0.8333, 0.1667, 0.4805], ["N", 0.1667, 0.6667, 0.4671], ["N", 0.3333, 1.0, 0.4671], ["N", 0.1667, 0.1667, 0.4671], ["N", 0.3333, 0.5, 0.4671], ["N", 0.5, 0.8333, 0.4671], ["N", 0.5, 0.3333, 0.4671], ["N", 0.6667, 0.6667, 0.4671], ["N", 0.8333, 1.0, 0.4671], ["N", 0.6667, 0.1667, 0.4671], ["N", 0.8333, 0.5, 0.4671], ["N", 0.0, 0.8333, 0.4671], ["N", 1.0, 0.3333, 0.4671], ["Ga", 0.1667, 0.6667, 0.426], ["Ga", 0.3333, 1.0, 0.426], ["Ga", 0.1667, 0.1667, 0.426], ["Ga", 0.3333, 0.5, 0.426], ["Ga", 0.5, 0.8333, 0.426], ["Ga", 0.5, 0.3333, 0.426], ["Ga", 0.6667, 0.6667, 0.426], ["Ga", 0.8333, 1.0, 0.426], ["Ga", 0.6667, 0.1667, 0.426], ["Ga", 0.8333, 0.5, 0.426], ["Ga", 0.0, 0.8333, 0.426], ["Ga", 1.0, 0.3333, 0.426], ["N", 0.0, 0.5, 0.4125], ["N", 0.1667, 0.8333, 0.4125], ["N", 0.0, 0.0, 0.4125], ["N", 0.1667, 0.3333, 0.4125], ["N", 0.3333, 0.6667, 0.4125], ["N", 0.3333, 0.1667, 0.4125], ["N", 0.5, 0.5, 0.4125], ["N", 0.6667, 0.8333, 0.4125], ["N", 0.5, 0.0, 0.4125], ["N", 0.6667, 0.3333, 0.4125], ["N", 0.8333, 0.6667, 0.4125], ["N", 0.8333, 0.1667, 0.4125], ["Ga", 0.0, 0.5, 0.3714], ["Ga", 0.1667, 0.8333, 0.3714], ["Ga", 0.0, 0.0, 0.3714], ["Ga", 0.1667, 0.3333, 0.3714], ["Ga", 0.3333, 0.6667, 0.3714], ["Ga", 0.3333, 0.1667, 0.3714], ["Ga", 0.5, 0.5, 0.3714], ["Ga", 0.6667, 0.8333, 0.3714], ["Ga", 0.5, 0.0, 0.3714], ["Ga", 0.6667, 0.3333, 0.3714], ["Ga", 0.8333, 0.6667, 0.3714], ["Ga", 0.8333, 0.1667, 0.3714], ["N", 0.1667, 0.6667, 0.3579], ["N", 0.3333, 1.0, 0.3579], ["N", 0.1667, 0.1667, 0.3579], ["N", 0.3333, 0.5, 0.3579], ["N", 0.5, 0.8333, 0.3579], ["N", 0.5, 0.3333, 0.3579], ["N", 0.6667, 0.6667, 0.3579], ["N", 0.8333, 1.0, 0.3579], ["N", 0.6667, 0.1667, 0.3579], ["N", 0.8333, 0.5, 0.3579], ["N", 0.0, 0.8333, 0.3579], ["N", 1.0, 0.3333, 0.3579], ["H", 0.3333, 1.0, 0.3365], ["H", 0.1667, 0.1667, 0.3365], ["H", 0.3333, 0.5, 0.3365], ["H", 0.5, 0.8333, 0.3365], ["H", 0.6667, 0.6667, 0.3365], ["H", 0.6667, 0.1667, 0.3365], ["H", 0.8333, 0.5, 0.3365], ["H", 0.0, 0.8333, 0.3365], ["H", 1.0, 0.3333, 0.3365], ["Ga", 0.9999, 0.5025, 0.9963], ["Ga", 0.1727, 0.8412, 0.9968], ["Ga", 0.9905, 0.9961, 0.9973], ["Ga", 0.1707, 0.3387, 0.0006], ["Ga", 0.3296, 0.6646, 0.0072], ["Ga", 0.3289, 0.1677, 0.9974], ["Ga", 0.5018, 0.5048, 0.9994], ["Ga", 0.6673, 0.8418, 0.0048], ["Ga", 0.5156, 0.0012, 0.9999], ["Ga", 0.658, 0.3261, 0.998], ["Ga", 0.8346, 0.6682, 0.9994], ["Ga", 0.8383, 0.1804, 0.9985], ["N", 0.1657, 0.6708, 0.013], ["N", 0.343, 0.0051, 0.0113], ["N", 0.1603, 0.1644, 0.0121], ["N", 0.3387, 0.5029, 0.0148], ["N", 0.4973, 0.8293, 0.0157], ["N", 0.4958, 0.336, 0.0124], ["N", 0.6697, 0.6729, 0.0126], ["N", 0.8326, 0.0081, 0.0135], ["N", 0.6711, 0.171, 0.0143], ["N", 0.8285, 0.4975, 0.0117], ["N", 0.0012, 0.835, 0.0126], ["N", 0.0069, 0.3436, 0.0138], ["Ga", 0.1634, 0.6669, 0.0545], ["Ga", 0.3346, 0.0009, 0.0531], ["Ga", 0.1656, 0.1657, 0.0536], ["Ga", 0.3339, 0.4985, 0.0557], ["Ga", 0.5, 0.8343, 0.0566], ["Ga", 0.4995, 0.3327, 0.0536], ["Ga", 0.6675, 0.6664, 0.0547], ["Ga", 0.8355, 0.0033, 0.0547], ["Ga", 0.6681, 0.1681, 0.0545], ["Ga", 0.8325, 0.4986, 0.0532], ["Ga", 0.0004, 0.8339, 0.0536], ["Ga", 0.0008, 0.3352, 0.0541], ["N", 0.0, 0.5, 0.068], ["N", 0.1667, 0.8333, 0.068], ["N", 0.0, 0.0, 0.068], ["N", 0.1667, 0.3333, 0.068], ["N", 0.3333, 0.6667, 0.068], ["N", 0.3333, 0.1667, 0.068], ["N", 0.5, 0.5, 0.068], ["N", 0.6667, 0.8333, 0.068], ["N", 0.5, 0.0, 0.068], ["N", 0.6667, 0.3333, 0.068], ["N", 0.8333, 0.6667, 0.068], ["N", 0.8333, 0.1667, 0.068], ["Ga", 0.0, 0.5, 0.1092], ["Ga", 0.1667, 0.8333, 0.1092], ["Ga", 0.0, 0.0, 0.1092], ["Ga", 0.1667, 0.3333, 0.1092], ["Ga", 0.3333, 0.6667, 0.1092], ["Ga", 0.3333, 0.1667, 0.1092], ["Ga", 0.5, 0.5, 0.1092], ["Ga", 0.6667, 0.8333, 0.1092], ["Ga", 0.5, 0.0, 0.1092], ["Ga", 0.6667, 0.3333, 0.1092], ["Ga", 0.8333, 0.6667, 0.1092], ["Ga", 0.8333, 0.1667, 0.1092], ["N", 0.1667, 0.6667, 0.1226], ["N", 0.3333, 1.0, 0.1226], ["N", 0.1667, 0.1667, 0.1226], ["N", 0.3333, 0.5, 0.1226], ["N", 0.5, 0.8333, 0.1226], ["N", 0.5, 0.3333, 0.1226], ["N", 0.6667, 0.6667, 0.1226], ["N", 0.8333, 1.0, 0.1226], ["N", 0.6667, 0.1667, 0.1226], ["N", 0.8333, 0.5, 0.1226], ["N", 0.0, 0.8333, 0.1226], ["N", 1.0, 0.3333, 0.1226], ["Ga", 0.1667, 0.6667, 0.1638], ["Ga", 0.3333, 1.0, 0.1638], ["Ga", 0.1667, 0.1667, 0.1638], ["Ga", 0.3333, 0.5, 0.1638], ["Ga", 0.5, 0.8333, 0.1638], ["Ga", 0.5, 0.3333, 0.1638], ["Ga", 0.6667, 0.6667, 0.1638], ["Ga", 0.8333, 1.0, 0.1638], ["Ga", 0.6667, 0.1667, 0.1638], ["Ga", 0.8333, 0.5, 0.1638], ["Ga", 0.0, 0.8333, 0.1638], ["Ga", 1.0, 0.3333, 0.1638], ["N", 0.0, 0.5, 0.1772], ["N", 0.1667, 0.8333, 0.1772], ["N", 0.0, 0.0, 0.1772], ["N", 0.1667, 0.3333, 0.1772], ["N", 0.3333, 0.6667, 0.1772], ["N", 0.3333, 0.1667, 0.1772], ["N", 0.5, 0.5, 0.1772], ["N", 0.6667, 0.8333, 0.1772], ["N", 0.5, 0.0, 0.1772], ["N", 0.6667, 0.3333, 0.1772], ["N", 0.8333, 0.6667, 0.1772], ["N", 0.8333, 0.1667, 0.1772], ["Ga", 0.0, 0.5, 0.2184], ["Ga", 0.1667, 0.8333, 0.2184], ["Ga", 0.0, 0.0, 0.2184], ["Ga", 0.1667, 0.3333, 0.2184], ["Ga", 0.3333, 0.6667, 0.2184], ["Ga", 0.3333, 0.1667, 0.2184], ["Ga", 0.5, 0.5, 0.2184], ["Ga", 0.6667, 0.8333, 0.2184], ["Ga", 0.5, 0.0, 0.2184], ["Ga", 0.6667, 0.3333, 0.2184], ["Ga", 0.8333, 0.6667, 0.2184], ["Ga", 0.8333, 0.1667, 0.2184], ["N", 0.1667, 0.6667, 0.2318], ["N", 0.3333, 1.0, 0.2318], ["N", 0.1667, 0.1667, 0.2318], ["N", 0.3333, 0.5, 0.2318], ["N", 0.5, 0.8333, 0.2318], ["N", 0.5, 0.3333, 0.2318], ["N", 0.6667, 0.6667, 0.2318], ["N", 0.8333, 1.0, 0.2318], ["N", 0.6667, 0.1667, 0.2318], ["N", 0.8333, 0.5, 0.2318], ["N", 0.0, 0.8333, 0.2318], ["N", 1.0, 0.3333, 0.2318], ["H", 0.3333, 1.0, 0.2532], ["H", 0.1667, 0.1667, 0.2532], ["H", 0.3333, 0.5, 0.2532], ["H", 0.5, 0.8333, 0.2532], ["H", 0.6667, 0.6667, 0.2532], ["H", 0.6667, 0.1667, 0.2532], ["H", 0.8333, 0.5, 0.2532], ["H", 0.0, 0.8333, 0.2532], ["H", 1.0, 0.3333, 0.2532], ["O", 0.5153, 0.5368, 0.9605], ["O", 0.0095, 0.3981, 0.9082], ["Pr", 0.6113, 0.6594, 0.7623], ["Ti", 0.5177, 0.8925, 0.7048], ["Pr", 0.6375, 0.5858, 0.6728], ["N", 0.6253, 0.4428, 0.7448], ["O", 0.5313, 0.4915, 0.7973], ["Ti", 0.6588, 0.1883, 0.8179], ["Ti", 0.0588, 0.8315, 0.8567], ["O", 0.0587, 0.0577, 0.779], ["O", 0.8154, 0.6261, 0.6305], ["O", 0.5117, 0.1039, 0.8459], ["Pr", 0.1044, 0.9977, 0.9259], ["Pr", 0.4425, 0.0359, 0.9357], ["O", 0.0284, 0.5612, 0.7883], ["Ti", 0.6603, 0.9756, 0.7712], ["N", 0.3775, 0.2135, 0.7676], ["Pr", 0.773, 0.3645, 0.9264], ["O", 0.328, 0.1509, 0.6298], ["Pr", 0.3448, 0.3377, 0.9268], ["O", 0.6505, 0.7673, 0.9181], ["O", 0.1439, 0.7149, 0.8535], ["O", 0.3953, 0.8283, 0.9079], ["O", 0.6599, 0.3107, 0.6295], ["O", 0.8748, 0.1252, 0.8741], ["Ti", 0.2112, 0.2284, 0.7806], ["O", 0.8228, 0.6517, 0.9587], ["O", 0.4973, 0.558, 0.6319], ["N", 0.6594, 0.1324, 0.9091], ["N", 0.9105, 0.7514, 0.8342], ["O", 0.2476, 0.2562, 0.8179], ["Pr", 0.3088, 0.1557, 0.8571], ["N", 0.9913, 0.2029, 0.6801], ["O", 0.2121, 0.3969, 0.9634], ["N", 0.0035, 0.4911, 0.6338], ["N", 0.089, 0.43, 0.8552], ["Pr", 0.3692, 0.8705, 0.8256], ["O", 0.3385, 0.1376, 0.9058], ["O", 0.1507, 0.6881, 0.7209], ["Pr", 0.9118, 0.3118, 0.7749], ["O", 0.5504, 0.8395, 0.7436], ["O", 0.1695, 0.3255, 0.6274], ["N", 0.5629, 0.9103, 0.6233], ["O", 0.3928, 0.6219, 0.8769], ["O", 0.1978, 0.9514, 0.8316], ["O", 0.2431, 0.4679, 0.6762], ["Pr", 0.7839, 0.9965, 0.658], ["O", 0.9576, 0.9632, 0.6299], ["Ti", 0.8229, 0.4636, 0.6437], ["Ti", 0.0102, 0.685, 0.9448], ["O", 0.8888, 0.3847, 0.7311], ["N", 0.0055, 0.5212, 0.9564], ["Ti", 0.3937, 0.0345, 0.7646], ["N", 0.8729, 0.2222, 0.9604], ["Ti", 0.5675, 0.3663, 0.7802], ["N", 0.4254, 0.9984, 0.7272], ["O", 0.6137, 0.275, 0.961], ["O", 0.572, 0.9657, 0.9656], ["O", 0.7971, 0.1386, 0.8123], ["O", 0.15, 0.3599, 0.7714], ["Pr", 0.8152, 0.9467, 0.8357], ["O", 0.126, 0.908, 0.7362], ["O", 0.6282, 0.0574, 0.6868], ["Pr", 0.9696, 0.9864, 0.7266], ["O", 0.5634, 0.7753, 0.6831], ["N", 0.6144, 0.9114, 0.8625], ["Pr", 0.9089, 0.6267, 0.7245], ["Pr", 0.306, 0.481, 0.8345], ["Ti", 0.5207, 0.7871, 0.8915], ["Pr", 0.6636, 0.2813, 0.7092], ["Pr", 0.4259, 0.0268, 0.6496], ["O", 0.6884, 0.8605, 0.7942], ["N", 0.5521, 0.0572, 0.7861], ["Pr", 0.3605, 0.6644, 0.6513], ["O", 0.2258, 0.9839, 0.6806], ["N", 0.0642, 0.2008, 0.9221], ["Pr", 0.1124, 0.3792, 0.7144], ["O", 0.0188, 0.7156, 0.9063], ["O", 0.0696, 0.9828, 0.8763], ["Ti", 0.6641, 0.6237, 0.9366], ["O", 0.9282, 0.9542, 0.9608], ["O", 0.2269, 0.8329, 0.6289], ["N", 0.7192, 0.3539, 0.7996], ["N", 0.2697, 0.8662, 0.7813], ["Pr", 0.2523, 0.2405, 0.6669], ["O", 0.303, 0.1608, 0.9593], ["O", 0.2066, 0.2272, 0.7213], ["Ti", 0.4093, 0.3501, 0.7284], ["Pr", 0.0432, 0.8405, 0.788], ["Ti", 0.6918, 0.1176, 0.8725], ["Pr", 0.2445, 0.649, 0.7659], ["Ti", 0.2435, 0.8874, 0.712], ["O", 0.7636, 0.2946, 0.8556], ["Pr", 0.7936, 0.0289, 0.9316], ["O", 0.3607, 0.6716, 0.8067], ["O", 0.8161, 0.085, 0.7509], ["O", 0.2442, 0.3177, 0.8778], ["Ti", 0.0165, 0.3173, 0.6469], ["Ti", 0.0538, 0.2867, 0.8815], ["O", 0.4018, 0.5096, 0.7348], ["Pr", 0.1805, 0.6228, 0.8923], ["O", 0.626, 0.4834, 0.9146], ["N", 0.8633, 0.1876, 0.6289], ["N", 0.4749, 0.3446, 0.6928], ["N", 0.7965, 0.4828, 0.681], ["Pr", 0.9255, 0.5132, 0.833], ["N", 0.8707, 0.7951, 0.6919], ["O", 0.8534, 0.7631, 0.7558], ["Pr", 0.0197, 0.8252, 0.6534], ["N", 0.1662, 0.8454, 0.9573], ["O", 0.3582, 0.831, 0.683], ["Ti", 0.0439, 0.3334, 0.9435]]}, "definitions": "The barrier for holes is the channel's valence edge less the insulator's, and that for electrons is the insulator's conduction edge less the channel's. By our own rule, the glass's valence edge passes over one filled level for every 20 anions, which in oxides usually puts it 0.2 to 0.7 eV under the highest, and with nitrogen can put it further. Its conduction edge passes over up to as many empty levels that are spread over fewer than ten atoms.", "run_times": ["r²SCAN and HSE06 on the channel's crystal in our DFT code (4 atoms): 11 s on 16 vCPUs (Intel Xeon).", "melt, quench and vibrations of the glass with PET-MAD, 6 runs (99 atoms): 926 to 1,402 s each on 4 vCPUs (AMD EPYC, Intel Xeon).", "r²SCAN relaxation of the glass in our DFT code, 6 runs (99 atoms): 269 to 1,143 s each on 16 vCPUs (Intel Xeon).", "levels of the glass in our DFT code, once with HSE06 and twice with dielectric-dependent PBE0, 6 runs (99 atoms): 393 to 760 s each on 16 vCPUs (Intel Xeon).", "melt and quench of the insulator on the channel with PET-MAD, 10 runs (280 atoms): 1,104 to 1,609 s each on 16 vCPUs (AMD EPYC).", "r²SCAN relaxation of the stack in our DFT code, 10 runs (370 atoms): 671 to 1,800 s each on 16 vCPUs (Intel Xeon)."]}